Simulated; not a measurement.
{"series": "Ions by the loss of CF3 from fluoropropanes, in the gas", "what_changes": "the number and places of the fluorines", "about": "These values are gathered from the members' own records, and the series may have further members that aren't given here. A pair of members is compared in the methods that have both. The methods disagree on it if two put it in opposite orders, each by more than any stated margin, and it's otherwise too close to tell if one is within that margin. Signs are counted likewise. A percentage is null where the mean size is within the margin. Agreement between methods doesn't show that they're right.", "quantities": [{"quantity": "the threshold at 0 K of dissociative attachment, with the electron on what is lost, in eV"}, {"quantity": "the threshold at 0 K of dissociative ionisation, in eV", "methods_and_checks": ["A threshold is the least energy that an electron has to bring for the parts at rest, with no barrier or resonance calculated, and a negative one means that the step gives out energy. Single points in PySCF, in a triple-zeta basis with diffuse functions (quadruple zeta for CCSD(T)), on ωB97X-D3(BJ) structures, with a shared spin–orbit shift and, unless the value is vertical, zero-point energy. A member may never have been made. Each ion has the lowest form that any start reached. Other isomers weren't searched for, and may lie lower. The check that follows covers only the members that are marked as within it. On 16 measured thresholds of dissociative ionisation (of halomethanes, three hydrides and three carbonyls), ωB97M-V is off by a mean of 0.25 eV (2.1%), which passes the limit of 3% that was set beforehand, as do its trends."], "members": [{"member": "e⁻ + CF3CH2CHF2 → CHF2CH2⁺ (rearranged) + CF3 + 2 e⁻", "note": "CHF2CH2⁺ has 1 stretched or broken C–H bond (2.04 Å) and 1 new C–H contact at a bonding distance (1.10 Å). So this value isn't comparable with an intact ion's.", "ωB97M-V": 11.76, "PBE0-D3(BJ)": 11.61, "r²SCAN-D4": 11.46, "B2GP-PLYP-D3(BJ)": 11.71, "CCSD(T)": 11.9}, {"member": "e⁻ + CF3CF2CH3 → CH3CF2⁺ + CF3 + 2 e⁻", "note": "It's within the check.", "ωB97M-V": 11.78, "PBE0-D3(BJ)": 11.61, "r²SCAN-D4": 11.52, "B2GP-PLYP-D3(BJ)": 11.72, "CCSD(T)": 11.92}, {"member": "e⁻ + CF3CH2CF3 → CF3CH2⁺ (rearranged) + CF3 + 2 e⁻", "note": "CF3CH2⁺ has 1 stretched or broken C–F bond (2.32 Å) and 1 new C–F contact at a bonding distance (1.34 Å). So this value isn't comparable with an intact ion's.", "ωB97M-V": 13.11, "PBE0-D3(BJ)": 12.94, "r²SCAN-D4": 12.85, "B2GP-PLYP-D3(BJ)": 13.05, "CCSD(T)": 13.25}, {"member": "e⁻ + CF3CHFCHF2 → CHF2CHF⁺ + CF3 + 2 e⁻", "note": "It's within the check.", "ωB97M-V": 13.24, "PBE0-D3(BJ)": 13.13, "r²SCAN-D4": 13.06, "B2GP-PLYP-D3(BJ)": 13.18, "CCSD(T)": 13.34}, {"member": "e⁻ + CF3CHFCF3 → CF3CHF⁺ + CF3 + 2 e⁻", "note": "It's within the check.", "ωB97M-V": 13.55, "PBE0-D3(BJ)": 13.42, "r²SCAN-D4": 13.33, "B2GP-PLYP-D3(BJ)": 13.48, "CCSD(T)": 13.64}, {"member": "e⁻ + CF3CF2CHF2 → CHF2CF2⁺ + CF3 + 2 e⁻", "note": "It's within the check.", "ωB97M-V": 12.84, "PBE0-D3(BJ)": 12.68, "r²SCAN-D4": 12.61, "B2GP-PLYP-D3(BJ)": 12.78}, {"member": "e⁻ + C3F8 → C2F5⁺ + CF3 + 2 e⁻", "note": "It's within the check.", "ωB97M-V": 13.15, "PBE0-D3(BJ)": 12.98, "r²SCAN-D4": 12.9, "B2GP-PLYP-D3(BJ)": 13.09}], "agreement": {"margin": 0.05, "all methods": {"on_each_member's_sign": {"agree": 7, "disagree": 0}, "on_each_pair's_order": {"agree": 19, "disagree": 0, "too_close_to_tell": 2}}, "PBE0-D3(BJ) against ωB97M-V": {"on_each_member's_sign": {"agree": 7, "disagree": 0}, "on_each_pair's_order": {"agree": 19, "disagree": 0, "too_close_to_tell": 2}, "mean_difference": -0.151, "mean_absolute_difference_as_percent_of_the_mean_size": 1.2, "mean_absolute_difference_in_changes_between_members_as_percent_of_their_mean_size": 3.3}, "r²SCAN-D4 against ωB97M-V": {"on_each_member's_sign": {"agree": 7, "disagree": 0}, "on_each_pair's_order": {"agree": 19, "disagree": 0, "too_close_to_tell": 2}, "mean_difference": -0.243, "mean_absolute_difference_as_percent_of_the_mean_size": 1.9, "mean_absolute_difference_in_changes_between_members_as_percent_of_their_mean_size": 5.5}, "B2GP-PLYP-D3(BJ) against ωB97M-V": {"on_each_member's_sign": {"agree": 7, "disagree": 0}, "on_each_pair's_order": {"agree": 19, "disagree": 0, "too_close_to_tell": 2}, "mean_difference": -0.06, "mean_absolute_difference_as_percent_of_the_mean_size": 0.5, "mean_absolute_difference_in_changes_between_members_as_percent_of_their_mean_size": 0.7}, "CCSD(T) against ωB97M-V": {"on_each_member's_sign": {"agree": 5, "disagree": 0}, "on_each_pair's_order": {"agree": 9, "disagree": 0, "too_close_to_tell": 1}, "mean_difference": 0.122, "mean_absolute_difference_as_percent_of_the_mean_size": 1.0, "mean_absolute_difference_in_changes_between_members_as_percent_of_their_mean_size": 2.8}}}, {"quantity": "the threshold at 0 K of dissociative attachment, with the electron on what remains, in eV"}]}